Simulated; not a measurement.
{"formula": "La4ScZn5", "space_group": "P4/mmm", "property": "magnetic moments under pressure", "method": {"name": "r²SCAN, from cells of slightly less and more volume with the shape and atoms relaxed, at 0 K", "program": "dft", "known_error": "In our tests of r²SCAN on three strongly magnetic metals, the net moment's fall with pressure was within 12% of the measured one in two of them, but three times too small in YFe₂, and in 29 crystals whose d ln m/d ln V was 1 or more, another meta-GGA found no magnetic order in half, and typically differed by a factor of two in the rest."}, "caution": "Some of these results are doubtful; see the notes after them.", "values": {"log_moment_slope_with_log_volume": null, "hydrostatic_bulk_modulus_GPa": 51.9}, "structure": {"cell": {"a": 3.64, "c": 18.639}, "sites": [["La", "2g", 0, 0, 0.187], ["La", "2g", 0, 0, 0.3957], ["Sc", "1a", 0, 0, 0], ["Zn", "1d", 0.5, 0.5, 0.5], ["Zn", "2h", 0.5, 0.5, 0.0752], ["Zn", "2h", 0.5, 0.5, 0.2927]], "relaxed_in": "r²SCAN", "starting_structure": "a calculated one from the Alexandria database"}, "ground_state": {"method": "r²SCAN", "program": "dft", "energy_above_hull_meV_per_atom": 28, "magnetic_order": "ferromagnetic", "kind_of_order_is_decided_in_this_method": false}, "notes_on_the_results": {"notes": ["With 2% less and more volume (steps of 0.02 in ln V), and the shape and atoms relaxed, in the same magnetic order, the pressure changes by +1.07 and −1.00 GPa, which is a bulk modulus of 51.9 GPa. Each 1% of volume changes a by 0.36% and c by 0.27%.", "The integral of the spin density's size, which is 0.11 μB per atom, changes by −26.31% when squeezed and by +13.41% when stretched. Those make no single slope, as where the spin state changes. The squeezed side alone gives a d ln m/d ln V of 13.16 and the stretched side 6.70, and neither counts as a result.", "The remaining notes are on the crystal's structure and ground state.", "The magnetic order is undecided, since the lowest states are too close to rank with confidence. DFT often gives a metal weak moments that the real one lacks, so this one's may not be real."]}, "run_times": {"this_property": ["r²SCAN relaxation in a fixed cell, 7 runs (10 atoms, 392 k-points, spin-polarised): from 43 s (1 step) to 3.9 min (3 steps) on 16 vCPUs, summing to 14 min."]}}